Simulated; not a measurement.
{"formula": "Ni2PdGa", "space_group": "P4/mmm", "property": "electric field gradients and quadrupole couplings", "method": {"name": "r²SCAN", "program": "our DFT code", "known_error": "In our tests on 74 crystals, none a known magnet or with a U, 83 quadrupole couplings lay typically 10% from the measured ones, but small ones can be far off, and in four salts with nearly degenerate d orbitals Fe's Mössbauer splittings were mostly 1.6 to 3 times too large."}, "notes": ["The gradients are for atoms at rest. Vzz is the tensor's principal value of largest size. A coupling is the size of eQVzz/h, for the isotope's tabulated quadrupole moment Q (Stone, IAEA, INDC(NDS)-0833, 2021).", "The gradient at Pd is what is left of large parts that cancel. In our repeats of gradients over 0.3 × 10²¹ V/m² that passed our other checks, our DFT code's and VASP's sizes differed by over a quarter at 3 of 36 sites of Pd and 12 of 55 of Pt.", "The gradient at Ni is less sure than the known error says. In our repeats of gradients over 0.3 × 10²¹ V/m² that passed our other checks, our DFT code's and VASP's sizes differed by over a quarter at 17 of 48 sites of Ni and 12 of 44 of Ir, against 4% of all others.", "The gradients are those of the magnetic state, whose order, uneven filling of the orbitals or slight distortion can give a site a gradient or an asymmetry that the structure's symmetry forbids. Where it makes a site's atoms differ, the largest is given. An NQR line leaves out the hyperfine field of that order, which would split it.", "The remaining notes are on the crystal's structure and ground state.", "r²SCAN can give a metal moments that are too large, or that the real one lacks, and can choose the wrong order."], "caution": "Some of these results are doubtful; see the notes after them.", "values": {"sites": {"Ni": {"Vzz_1e21_V_per_m2": -1.17, "asymmetry": 0.39, "isotope": "61Ni", "quadrupole_coupling_size_MHz": 4.59, "highest_NQR_line_MHz": 2.35}, "Pd": {"Vzz_1e21_V_per_m2": -7.02, "asymmetry": 0.0, "isotope": "105Pd", "quadrupole_coupling_size_MHz": 112, "highest_NQR_line_MHz": 33.6}, "Ga": {"Vzz_1e21_V_per_m2": 0.63, "asymmetry": 0.0, "Vzz_axis": "along c", "isotope": "69Ga", "quadrupole_coupling_size_MHz": 2.61, "highest_NQR_line_MHz": 1.31}}}, "structure": {"cell": {"a": 3.649, "c": 3.71}, "sites": [["Ni", "2e", 0, 0.5, 0.5], ["Pd", "1a", 0, 0, 0], ["Ga", "1c", 0.5, 0.5, 0]], "relaxed_in": "r²SCAN", "starting_structure": "a calculated one from the Alexandria database"}, "ground_state": {"method": "r²SCAN", "program": "our DFT code", "energy_above_hull_meV_per_atom": 85, "magnetic_order": "ferromagnetic"}, "notes_on_the_results": {"notes": ["By Löwdin's projections, Ga's p orbital along the axis of Vzz holds 0.83 electrons, and the two across it 0.81 each on average. These counts move charge from anions to cations, so they compare only between sites with like neighbours, and to about 0.03 electron. In our tests an imbalance of under 0.2 electron followed the gradient poorly.", "At Ni and Pd, a coarser mesh of k-points may change the gradient by up to a quarter, or by 0.04 × 10²¹ V/m² where it is small."]}, "run_times": {"this_property": ["Our DFT code, r²SCAN single point with electric field gradients, 2 runs (4 atoms, spin-polarised): 33 s (7,680 k-points) and 77 s (20,328 k-points) on 16 vCPUs.", "Our DFT code, r²SCAN single point (4 atoms, 4,056 k-points, spin-polarised): 2.0 min on 4 vCPUs (Intel Xeon).", "Together these used 38 vCPU-minutes."]}}